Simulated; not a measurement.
{"subject": "A step of wet etching: the Si–Si bond of Si(SiH₃)₂(OH)–SiH₃, attacked in water by H₂O₂ with HF, as an oxidant, with 3 further water molecules", "context": "The cluster is a free molecule that stands for one site of silicon, with no lattice to hold it. The etchant is met in mixtures of HF and H₂O₂. Clusters and etchants are crossed systematically, so this needn't be a workable etch, and one step's rate isn't a film's etch rate.", "cluster_smiles": "O[Si:1]([SiH3])([SiH3])[SiH3:2]", "etchant_smiles": "[OH:3][OH:4].F", "numbered_atoms": "1 is the centre, 2 leaves it, and 3 or an atom like it attacks, and parts from 4. Protons on N, O, S and halogens are free to move, so the names are of the starting forms.", "total_charge": 0, "method": {"search": "A learned potential (OrbMol-v2), with a correction for the solvent that we fitted to DFT, searched at random for the complexes, intermediates and saddles, with protons passing directly or by way of the other molecules. It kept only paths on which the named etchant breaks the named bond, though a water may bind the centre too, and which leave the cluster's other bonds whole. So an attack by another of the molecules, on another bond or on a capping group may be faster. Most of that search ran on a quicker network that we taught to copy the potential, which then refined the lowest. All structures are closed shells, so no path by way of radicals, or of the solid's own electrons and holes, was searched.", "structures_and_vibrations": "B3LYP-D4 in PySCF, in a C-PCM continuum of water with SMD's radii (but at least 2 Å for metals), then converged the lowest candidates, followed each saddle downhill to both its ends by relaxations in short steps, and gave the vibrations, by differences of its forces. Its basis is def2-SVP on H to F, and def2-TZVP on heavier atoms without the main groups' f functions, with diffuse functions on N, chalcogens and halogens. Every structure, vibration and energy here is from DFT or beyond. ", "energies": "Final energies are single points by PySCF, in the def2-TZVPD basis with density fitting, in SMD's continuum of water at 25 °C, with SMD18's radii for Br and I and at least 2 Å for each metal. Elements past Kr have def2's scalar-relativistic core potentials, and there is no other relativity, no spin–orbit coupling and no counterpoise correction. The second continuum is C-PCM, with 1.2 times the van der Waals radii (1.32 Å for H, and at least 2.4 Å for metals) and no surface tensions. The values in a vacuum are on the same structures. There most ions with two or more negative charges don't bind their last electrons, which only the basis holds in. CCSD(T) is a composite estimate of its basis limit in a vacuum, with ωB97M-V's solvation energy added: Hartree–Fock in quadruple zeta, MP2's correlation extrapolated from triple and quadruple zeta (both by PySCF), and Psi4's DLPNO-CCSD(T) less its local MP2 in triple zeta, with its normal cut-offs, but for a tight one on pairs and looser ones on triples. The bases are jun-cc-pV(n+d)Z for H, B to F and Al to Cl, cc-pwCVnZ for the d block, and aug-cc-pwCVnZ less its highest diffuse shell for the heavier p block, with core potentials from Cu on. The d block's outer cores and the heavier p block's d shells are correlated, and other cores are frozen. On 14 small reactions of ours, the local approximation was 0.014 eV (0.6% of their mean size) from canonical CCSD(T) on average, and at most 0.04 eV (3%), and bound every complex a little too weakly.", "charges_and_bond_orders": "Charges, Wiberg's bond orders (both in intrinsic atomic orbitals) and frontier levels are ωB97M-V's in SMD. Atoms are numbered by their lines in that point's own structure, and angles are in degrees.", "free_energies": "A free energy adds to each method's energy the zero-point and thermal terms of a rigid rotor and harmonic oscillator, with Grimme's free-rotor entropy for soft modes, at 1 mol/L. Each state is the lowest arrangement that was found for it, with no symmetry number or entropy of conformers, so values are for one bond. Changes of conformer and of hydrogen bonds, the moves of protons away from an intermediate's centre or within the reactants' and products' complexes, and a metal's uptake of water are all taken to be fast.", "barriers_and_rates": "The barrier is the largest rise in free energy along the path, from the separate reactants, their complex, or any intermediate that is reached before that rise's top. B3LYP-D4, with estimated thermal terms, judges which minima off the path are so reached. But where such a minimum seemed deep enough to raise the barrier, and its way in lay within about 30 kJ/mol of that top, ωB97M-V at 25 °C settles it for all methods. Every method's barrier is along the path that is lowest by ωB97M-V, which needn't be its own lowest. Rates are Eyring's, with no tunnelling or recrossing. The continuum is that of pure water at 25 °C at every temperature, which is a rough stand-in for a hot or concentrated bath, and its own entropy is counted in the energy. Bringing molecules together costs a gas's entropy here, so a barrier from the separate reactants probably grows too fast with temperature, by roughly 15 kJ/mol in 100 K, and these rates give no reliable activation energy."}, "known_errors": "These calculations missed their check against measurements, in every method. On 31 measured rates of molecules in water, ωB97M-V's barriers are 13 kJ/mol (17%) off on average, which is over a hundredfold in rate. It orders 49 of 53 clearly different pairs of molecules' rates rightly, but its differences are about as far off as the measured ones are large. Against 19 etch rates of Si, Ge and their compounds, each taken as one site's barrier, it's 27 kJ/mol (30%) off, and orders only 16 of 21 clear pairs rightly, so it doesn't predict selectivities. Its 22 activation energies are 30 kJ/mol (51%) too low on average. No molecule tested an oxidation, fluoride's attack on Si, or any bond of Si or Ge but Si–O, and nothing tested HfO₂, ZrO₂, a low-k film or any III–V compound but AlN. For Si–Si and Si–H bonds, ωB97M-V's barriers are 4 kJ/mol (5%) off on average against five etch rates of silicon, in baths with no oxidant. In our oxidations by peroxides, ωB97M-V is on average 14 kJ/mol (about 12% of the barrier) above CCSD(T) at 100 highest saddles whose O–O is over 1.7 Å, by up to 49, but on average level with it at 292 shorter ones. So a barrier with a long O–O is probably too high, and its choice between two mechanisms with unlike O–O lengths is unreliable. The products' complex is the lowest oxidised form that was found, which may lie further steps beyond the last saddle. In our own tests, three new searches in place of the one, with an earlier and less thorough way of following them up, moved 102 barriers by 4 kJ/mol (6%) on average, 13 of them by over 10, and by at most 26. Converging and vibrating the structures again in a triple-zeta basis on every atom moved 21 smaller cases' barriers by 1.2 kJ/mol (1.4%) on average, and by at most 4. The forces leave out the grid's response. Adding it, on a finer grid, moved 34 structures' free energies by 0.3 kJ/mol on average (0.4% of a typical barrier), and by at most 3.", "separate_reactants": {"about": "The zero of every level is the cluster alone at 1 mol/L, and the etchant together with its waters at 1 mol/L, each in the continuum. That leaves out the coming together of HF and H₂O₂ from a dilute bath, whose free energy is +10 kJ/mol by ωB97M-V at 1 mol/L, from three waters round each.", "cluster": {"centre": "Si2", "centre's_charge": 0.52, "centre's_neighbours": [{"atoms": "Si2–Si5", "group": "SiH₃, which leaves", "length_ang": 2.355, "bond_order": 0.95, "charge": 0.36}, {"atoms": "Si2–O1", "group": "OH", "length_ang": 1.682, "bond_order": 0.74, "charge": -0.9, "hydrogen_bonds_accepted": 0, "angle_from_the_leaving_atom": 111}, {"atoms": "Si2–Si3", "group": "SiH₃", "length_ang": 2.348, "bond_order": 0.97, "charge": 0.39, "angle_from_the_leaving_atom": 110}, {"atoms": "Si2–Si4", "group": "SiH₃", "length_ang": 2.355, "bond_order": 0.95, "charge": 0.36, "angle_from_the_leaving_atom": 109}], "highest_filled_eV": -9.275, "lowest_empty_eV": 0.667}, "etchant_with_its_waters": {"molecules": "H₂O₂ + HF + 3 H₂O", "highest_filled_eV": -10.851}}, "mechanism": "oxidation in one step", "lowest_path_found": [{"point": "the reactants' complex", "molecules": "Si₄H₁₀O + H₂O₂ + HF + 3 H₂O", "free_energy_at_25_C_kJ_per_mol": {"ωB97M-V": 22.1, "PBE0-D3(BJ)": 15.7, "r²SCAN-D4": 17.1, "LC-ωPBE-D3(BJ)": 19.5, "ωB97M-V in C-PCM": 21.5}, "energy_without_thermal_terms_by_ωB97M-V_kJ_per_mol": -29.0, "centre": "Si2", "centre's_charge": 0.47, "centre's_neighbours": [{"atoms": "Si2–Si5", "group": "SiH₃, which leaves", "length_ang": 2.353, "bond_order": 0.96, "charge": 0.38}, {"atoms": "Si2–O1", "group": "OH", "length_ang": 1.693, "bond_order": 0.71, "charge": -0.85, "hydrogen_bonds_accepted": 2, "angle_from_the_leaving_atom": 110}, {"atoms": "Si2–Si3", "group": "SiH₃", "length_ang": 2.353, "bond_order": 0.96, "charge": 0.38, "angle_from_the_leaving_atom": 111}, {"atoms": "Si2–Si4", "group": "SiH₃", "length_ang": 2.349, "bond_order": 0.98, "charge": 0.39, "angle_from_the_leaving_atom": 110}]}, {"point": "saddle 1", "what": "Between the two ends of its descents, Si2–O6 forms, Si5–O6 forms, Si2–Si5 breaks, O6–O7 breaks, H12 moves from O1 to O7, H22 moves from O6 to F8 and H30 moves from O11 to O1.", "unstable_mode_per_cm": "400i", "that_mode_mostly_changes": ["O6–O7", "Si5–O6"], "free_energy_at_25_C_kJ_per_mol": {"ωB97M-V": 103.5, "PBE0-D3(BJ)": 91.1, "r²SCAN-D4": 61.5, "LC-ωPBE-D3(BJ)": 122.5, "ωB97M-V in C-PCM": 109.5}, "energy_without_thermal_terms_by_ωB97M-V_kJ_per_mol": 45.1, "centre": "Si2", "centre's_charge": 0.72, "centre's_neighbours": [{"atoms": "Si2–Si5", "group": "SiH₃, which leaves", "length_ang": 2.485, "bond_order": 0.7, "charge": 0.27}, {"atoms": "Si2–O1", "group": "OH", "length_ang": 1.754, "bond_order": 0.57, "charge": -0.86, "hydrogen_bonds_accepted": 1, "angle_from_the_leaving_atom": 155}, {"atoms": "Si2–Si3", "group": "SiH₃", "length_ang": 2.393, "bond_order": 0.87, "charge": 0.28, "angle_from_the_leaving_atom": 90}, {"atoms": "Si2–Si4", "group": "SiH₃", "length_ang": 2.349, "bond_order": 0.94, "charge": 0.34, "angle_from_the_leaving_atom": 98}, {"atoms": "Si2–O6", "group": "O(O)", "length_ang": 1.785, "bond_order": 0.53, "charge": -0.52, "hydrogen_bonds_accepted": 1, "angle_from_the_leaving_atom": 74}], "other_changing_bonds": [{"atoms": "O1–H30", "length_ang": 1.57, "bond_order": 0.17}, {"atoms": "Si5–O6", "length_ang": 2.624, "bond_order": 0.12}, {"atoms": "O6–O7", "length_ang": 1.599, "bond_order": 0.83}, {"atoms": "O6–H22", "length_ang": 1.457, "bond_order": 0.22}, {"atoms": "F8–H22", "length_ang": 0.999, "bond_order": 0.59}, {"atoms": "O11–H30", "length_ang": 1.025, "bond_order": 0.66}]}, {"point": "the products' complex", "molecules": "Si₄H₁₀O₂ + HF + 4 H₂O", "free_energy_at_25_C_kJ_per_mol": {"ωB97M-V": -503.9, "PBE0-D3(BJ)": -483.0, "r²SCAN-D4": -494.9, "LC-ωPBE-D3(BJ)": -496.8, "ωB97M-V in C-PCM": -507.4}, "energy_without_thermal_terms_by_ωB97M-V_kJ_per_mol": -561.3, "centre": "Si2", "centre's_charge": 1.03, "centre's_neighbours": [{"atoms": "Si2–Si5", "group": "SiH₃(O), which leaves", "length_ang": 3.126, "bond_order": 0, "charge": 1.02}, {"atoms": "Si2–O1", "group": "OH", "length_ang": 1.653, "bond_order": 0.78, "charge": -0.89, "hydrogen_bonds_accepted": 1}, {"atoms": "Si2–Si3", "group": "SiH₃", "length_ang": 2.353, "bond_order": 0.94, "charge": 0.34}, {"atoms": "Si2–Si4", "group": "SiH₃", "length_ang": 2.355, "bond_order": 0.94, "charge": 0.34}, {"atoms": "Si2–O7", "group": "O(Si)", "length_ang": 1.67, "bond_order": 0.69, "charge": -1.0, "hydrogen_bonds_accepted": 1}]}], "barrier": {"at_25_C_kJ_per_mol": {"ωB97M-V": 103.5, "PBE0-D3(BJ)": 91.1, "r²SCAN-D4": 61.5, "LC-ωPBE-D3(BJ)": 122.5, "ωB97M-V in C-PCM": 109.5}, "range_over_the_methods_kJ_per_mol": 61.0, "that_range_as_percent_of_ωB97M-V's_barrier": 59, "by_ωB97M-V_it_runs": "from the separate reactants to saddle 1", "its_parts_by_ωB97M-V_kJ_per_mol": {"energy_in_a_vacuum": 24.4, "the_continuum": 20.7, "zero_point_energy": 1.8, "thermal_enthalpy": -1.4, "minus_T_times_entropy": 57.9}, "the_same_rise_by_the_structures'_B3LYP-D4_kJ_per_mol": 96.0}, "rates": [{"celsius": 25, "barrier_by_ωB97M-V_kJ_per_mol": 103.5, "log10_of_the_rate_per_second_with_1_mol_per_L_of_etchant_with_its_parts_together": {"ωB97M-V": -5.3, "PBE0-D3(BJ)": -3.2, "r²SCAN-D4": 2.0, "LC-ωPBE-D3(BJ)": -8.7, "ωB97M-V in C-PCM": -6.4}}, {"celsius": 80, "barrier_by_ωB97M-V_kJ_per_mol": 114.4, "log10_of_the_rate_per_second_with_1_mol_per_L_of_etchant_with_its_parts_together": {"ωB97M-V": -4.1, "PBE0-D3(BJ)": -2.2, "r²SCAN-D4": 2.2, "LC-ωPBE-D3(BJ)": -6.9, "ωB97M-V in C-PCM": -4.9}}], "another_path": {"mechanism": "oxidation in several steps", "points": ["the reactants' complex", {"point": "saddle 2", "what": "Between the two ends of its descents, Si2–O6 forms and H22 moves from O6 to F8.", "unstable_mode_per_cm": "165i", "that_mode_mostly_changes": ["O6–H22", "Si2–O6", "F8–H22"], "free_energy_at_25_C_kJ_per_mol": {"ωB97M-V": 81.2, "PBE0-D3(BJ)": 77.0, "r²SCAN-D4": 67.0, "LC-ωPBE-D3(BJ)": 84.1, "ωB97M-V in C-PCM": 87.1}, "energy_without_thermal_terms_by_ωB97M-V_kJ_per_mol": 23.1, "centre": "Si2", "centre's_charge": 0.63, "centre's_neighbours": [{"atoms": "Si2–Si5", "group": "SiH₃, which leaves", "length_ang": 2.36, "bond_order": 0.93, "charge": 0.34}, {"atoms": "Si2–O1", "group": "OH", "length_ang": 1.72, "bond_order": 0.65, "charge": -0.83, "hydrogen_bonds_accepted": 1, "angle_from_the_leaving_atom": 122}, {"atoms": "Si2–Si3", "group": "SiH₃", "length_ang": 2.44, "bond_order": 0.84, "charge": 0.21, "angle_from_the_leaving_atom": 93}, {"atoms": "Si2–Si4", "group": "SiH₃", "length_ang": 2.349, "bond_order": 0.94, "charge": 0.35, "angle_from_the_leaving_atom": 117}, {"atoms": "Si2–O6", "group": "O(O)", "length_ang": 2.06, "bond_order": 0.28, "charge": -0.46, "hydrogen_bonds_accepted": 1, "angle_from_the_leaving_atom": 84}], "other_changing_bonds": [{"atoms": "O6–H22", "length_ang": 1.236, "bond_order": 0.4}, {"atoms": "F8–H22", "length_ang": 1.117, "bond_order": 0.43}]}, {"point": "intermediate 1", "what": "an adduct", "molecules": "Si₄H₁₁O₃⁻ + HF + H₃O⁺ + 2 H₂O", "free_energy_at_25_C_kJ_per_mol": {"ωB97M-V": 78.9, "PBE0-D3(BJ)": 75.4, "r²SCAN-D4": 65.0, "LC-ωPBE-D3(BJ)": 84.6, "ωB97M-V in C-PCM": 82.8}, "energy_without_thermal_terms_by_ωB97M-V_kJ_per_mol": 21.6, "centre": "Si2", "centre's_charge": 0.68, "centre's_neighbours": [{"atoms": "Si2–Si5", "group": "SiH₃, which leaves", "length_ang": 2.363, "bond_order": 0.92, "charge": 0.32}, {"atoms": "Si2–O1", "group": "OH", "length_ang": 1.726, "bond_order": 0.64, "charge": -0.83, "hydrogen_bonds_accepted": 1, "angle_from_the_leaving_atom": 123}, {"atoms": "Si2–Si3", "group": "SiH₃", "length_ang": 2.471, "bond_order": 0.8, "charge": 0.18, "angle_from_the_leaving_atom": 90}, {"atoms": "Si2–Si4", "group": "SiH₃", "length_ang": 2.352, "bond_order": 0.93, "charge": 0.33, "angle_from_the_leaving_atom": 116}, {"atoms": "Si2–O6", "group": "O(O)", "length_ang": 1.944, "bond_order": 0.35, "charge": -0.49, "hydrogen_bonds_accepted": 1, "angle_from_the_leaving_atom": 86}]}, {"point": "saddle 3", "what": "Between the two ends of its descents, Si5–O6 forms, Si2–Si5 breaks, O6–O7 breaks, H22 moves from O9 to F8, H27 moves from O10 to O7 and H28 moves from F8 to O10.", "unstable_mode_per_cm": "355i", "that_mode_mostly_changes": ["O6–O7", "Si5–O6"], "free_energy_at_25_C_kJ_per_mol": {"ωB97M-V": 106.6, "PBE0-D3(BJ)": 91.8, "r²SCAN-D4": 62.4, "LC-ωPBE-D3(BJ)": 121.7, "ωB97M-V in C-PCM": 115.1}, "energy_without_thermal_terms_by_ωB97M-V_kJ_per_mol": 47.4, "centre": "Si2", "centre's_charge": 0.7, "centre's_neighbours": [{"atoms": "Si2–Si5", "group": "SiH₃, which leaves", "length_ang": 2.48, "bond_order": 0.7, "charge": 0.28}, {"atoms": "Si2–O1", "group": "OH", "length_ang": 1.804, "bond_order": 0.49, "charge": -0.85, "hydrogen_bonds_accepted": 2, "angle_from_the_leaving_atom": 157}, {"atoms": "Si2–Si3", "group": "SiH₃", "length_ang": 2.348, "bond_order": 0.94, "charge": 0.34, "angle_from_the_leaving_atom": 96}, {"atoms": "Si2–Si4", "group": "SiH₃", "length_ang": 2.375, "bond_order": 0.9, "charge": 0.29, "angle_from_the_leaving_atom": 93}, {"atoms": "Si2–O6", "group": "O(O)", "length_ang": 1.756, "bond_order": 0.6, "charge": -0.55, "hydrogen_bonds_accepted": 1, "angle_from_the_leaving_atom": 71}], "other_changing_bonds": [{"atoms": "Si5–O6", "length_ang": 2.532, "bond_order": 0.14}, {"atoms": "O6–O7", "length_ang": 1.589, "bond_order": 0.84}, {"atoms": "F8–H28", "length_ang": 1.073, "bond_order": 0.48}, {"atoms": "O10–H28", "length_ang": 1.299, "bond_order": 0.34}]}, "the products' complex"], "barrier_at_25_C_kJ_per_mol": {"ωB97M-V": 106.6, "PBE0-D3(BJ)": 91.8, "r²SCAN-D4": 67.0, "LC-ωPBE-D3(BJ)": 121.7, "ωB97M-V in C-PCM": 115.1}}, "net_reaction": {"about": "That bond's reaction with the neutral reagent, between separate molecules in the continuum with no explicit water, each at 1 mol/L but for water, which is pure. The path's own products may differ from these, as by taking up water. Against eight measured equilibria, ωB97M-V's net reactions are 28 kJ/mol (109%) too favourable for the four in which HF replaces a borate's OH, and 6 (47%) off on average for the rest.", "smiles": "OO + O[Si]([SiH3])([SiH3])[SiH3] >> O + O[Si]([SiH3])([SiH3])O[SiH3]", "free_energy_at_25_C_kJ_per_mol": {"ωB97M-V": -517.2, "PBE0-D3(BJ)": -489.3, "r²SCAN-D4": -503.6, "LC-ωPBE-D3(BJ)": -505.8, "CCSD(T)": -525.8, "ωB97M-V in C-PCM": -519.5}, "energy_without_thermal_terms_by_ωB97M-V_kJ_per_mol": -532.8}, "other_saddles_or_held_points": {"about": "These are the structures' own B3LYP-D4 energies, with no thermal terms, above the reactants' complex. None is on the paths above.", "list": [{"between": ["the reactants' complex", "a side reaction's product"], "is_a_saddle": true, "energy_kJ_per_mol": 68.0, "changing_bonds_ang": ["O–Si 1.97", "Si–O 2.02", "O–H 1.15", "F–H 1.40", "O–H 1.05", "O–H 1.28"]}, {"between": ["the products' complex", "an adduct"], "is_a_saddle": true, "energy_kJ_per_mol": 68.0, "changing_bonds_ang": ["Si–Si 2.48", "Si–O 2.52", "O–O 1.59", "O–H 1.43", "F–H 1.00"]}, {"between": ["an adduct", "a side reaction's product"], "is_a_saddle": true, "energy_kJ_per_mol": 70.1, "changing_bonds_ang": ["O–Si 2.05", "Si–O 2.00", "O–H 1.12", "F–H 1.49", "O–H 1.02", "O–H 1.32"]}, {"between": ["the reactants' complex", "an adduct"], "is_a_saddle": true, "energy_kJ_per_mol": 70.2, "changing_bonds_ang": ["O–H 1.11", "Si–O 2.40", "O–H 1.02", "O–H 1.35"]}]}, "starts_in_the_search": 8405, "series": ["Si–SiH₃, with OH or SiH₃ on the centre, in which what changes is the number of SiH₃ groups on the centre", "Si(OH)–SiH₃, with SiH₃ or GeH₃ on the centre, in which what changes is the number of GeH₃ groups on the centre", "M(OH) with three M′H₃ groups, one of which leaves, in which what changes is the elements M and M′", "Si(SiH₃)(OH)R–SiH₃, in which what changes is the group R on the centre", "Si(SiH₃)₂(OH)–SiH₃ with each etchant"], "structures_ang": {"the separate cluster": ["O 1.769 0.957 -0.796", "Si 0.400 0.199 -0.180", "Si 0.738 -2.098 -0.523", "Si 0.139 0.630 2.121", "Si -1.545 0.896 -1.312", "H 1.812 1.925 -0.749", "H 1.955 -2.570 0.191", "H -0.440 -2.839 0.001", "H 0.890 -2.403 -1.970", "H 1.317 0.153 2.893", "H -0.026 2.088 2.373", "H -1.073 -0.075 2.619", "H -1.761 2.358 -1.143", "H -2.724 0.178 -0.758", "H -1.449 0.602 -2.767"], "the reactants' complex": ["O -0.157 0.286 0.134", "Si -0.177 -0.276 1.730", "Si -2.257 0.205 2.719", "Si 0.148 -2.597 1.578", "Si 1.571 0.719 2.953", "O 1.687 0.110 -2.752", "O 1.900 -0.551 -1.491", "F -0.224 2.865 -0.444", "O 1.126 2.698 -2.404", "O -0.345 -1.238 -3.744", "O -1.981 -0.905 -1.604", "H -0.231 1.261 -0.018", "H -3.361 -0.426 1.948", "H -2.491 1.673 2.762", "H -2.280 -0.323 4.109", "H 0.135 -3.175 2.948", "H -0.934 -3.229 0.778", "H 1.455 -2.902 0.939", "H 1.559 0.198 4.345", "H 2.886 0.405 2.334", "H 1.408 2.197 2.994", "H 0.941 -0.423 -3.173", "H 1.164 -0.206 -0.922", "H 0.380 2.819 -1.298", "H 1.348 1.733 -2.538", "H 1.975 3.158 -2.297", "H -0.999 -1.167 -3.000", "H -0.164 -2.186 -3.838", "H -2.704 -0.281 -1.766", "H -1.377 -0.441 -0.982"], "saddle 1": ["O -1.071 -0.120 1.365", "Si -0.928 -0.649 -0.300", "Si 0.008 -2.714 0.467", "Si -3.110 -1.099 -1.045", "Si 0.245 -0.937 -2.472", "O -0.504 0.993 -0.858", "O -1.061 2.206 0.023", "F 1.829 1.730 -1.075", "O 0.702 3.086 1.916", "O 2.997 0.069 0.805", "O 1.138 0.630 2.483", "H -1.502 0.751 1.439", "H -0.801 -3.378 1.532", "H 1.370 -2.503 1.042", "H 0.168 -3.704 -0.636", "H -3.157 -2.428 -1.716", "H -3.588 -0.087 -2.030", "H -4.101 -1.131 0.069", "H 0.170 0.094 -3.546", "H -0.358 -2.179 -3.042", "H 1.694 -1.236 -2.267", "H 0.877 1.441 -0.983", "H -1.463 2.738 -0.687", "H 2.706 0.610 0.041", "H 0.111 2.906 1.144", "H 1.480 3.536 1.551", "H 1.899 0.344 1.853", "H 2.943 -0.852 0.504", "H 1.033 1.645 2.333", "H 0.275 0.239 2.090"], "the products' complex": ["O -0.303 -1.373 0.672", "Si -0.210 -1.006 -0.937", "Si 1.910 -1.545 -1.805", "Si -2.006 -2.111 -1.986", "Si -1.523 1.750 -1.612", "O -1.988 0.330 2.061", "O -0.385 0.646 -1.111", "F 3.187 0.792 1.509", "O -0.405 2.513 2.432", "O 1.428 2.091 0.557", "O 1.946 -1.554 2.040", "H 0.549 -1.443 1.201", "H 2.951 -0.644 -1.244", "H 2.264 -2.952 -1.483", "H 1.892 -1.386 -3.284", "H -2.180 -1.631 -3.382", "H -1.711 -3.568 -2.019", "H -3.276 -1.900 -1.241", "H -1.704 2.753 -0.540", "H -1.041 2.408 -2.847", "H -2.797 1.041 -1.877", "H 2.414 1.360 1.083", "H -1.412 -0.339 1.623", "H -0.940 3.295 2.226", "H 2.472 -0.742 1.860", "H -1.022 1.742 2.329", "H 0.937 1.564 -0.106", "H 0.751 2.288 1.271", "H 2.495 -2.290 1.730", "H -2.292 -0.091 2.879"], "saddle 2": ["O -0.424 -0.494 1.328", "Si -0.786 -0.967 -0.285", "Si -0.932 -3.352 0.212", "Si -2.987 -0.743 -1.075", "Si 0.911 -1.299 -1.891", "O -0.484 1.032 -0.682", "O -1.307 1.952 0.076", "F 1.520 2.164 -1.165", "O 0.282 3.270 1.894", "O 3.290 1.031 0.425", "O 1.458 1.015 2.207", "H -0.588 -1.171 2.002", "H -1.733 -3.673 1.436", "H 0.401 -3.996 0.440", "H -1.562 -4.124 -0.902", "H -3.231 -1.810 -2.086", "H -3.317 0.563 -1.707", "H -3.962 -0.966 0.031", "H 1.081 -0.250 -2.932", "H 0.612 -2.581 -2.588", "H 2.220 -1.466 -1.198", "H 0.572 1.630 -0.916", "H -1.802 2.415 -0.623", "H 2.730 1.451 -0.276", "H 0.844 3.944 1.481", "H -0.322 2.956 1.180", "H 2.238 0.973 1.533", "H 3.488 0.140 0.096", "H 1.060 1.960 2.136", "H 0.727 0.397 1.849"], "intermediate 1": ["O -0.898 -0.721 0.934", "Si -1.093 -0.040 -0.639", "Si -2.623 -1.834 -1.378", "Si -2.673 1.668 -0.985", "Si 0.357 -0.514 -2.443", "O 0.257 1.241 -0.076", "O -0.079 2.001 1.119", "F 2.642 1.120 -0.161", "O 1.588 1.225 3.156", "O 3.086 -1.457 0.487", "O 1.252 -1.148 2.251", "H -1.541 -1.406 1.173", "H -3.630 -2.239 -0.341", "H -1.937 -3.112 -1.753", "H -3.428 -1.460 -2.582", "H -3.170 1.571 -2.387", "H -2.182 3.061 -0.783", "H -3.859 1.485 -0.098", "H 1.369 0.509 -2.827", "H -0.509 -0.751 -3.633", "H 1.087 -1.785 -2.175", "H 1.600 1.163 -0.110", "H -0.094 2.916 0.784", "H 3.969 -1.615 0.857", "H 2.494 1.555 3.047", "H 1.060 1.661 2.445", "H 2.005 -1.335 1.576", "H 3.093 -0.527 0.164", "H 1.457 -0.233 2.673", "H 0.395 -0.999 1.706"], "saddle 3": ["O 0.906 -1.135 -0.555", "Si -0.697 -1.094 0.270", "Si -0.745 -3.143 1.416", "Si -1.922 -1.228 -1.759", "Si -2.606 -0.088 1.492", "O -0.114 0.265 1.216", "O 1.452 0.448 1.418", "F 3.603 2.057 -1.313", "O 1.390 0.933 -2.013", "O 2.676 2.696 0.771", "O -0.220 2.380 -0.668", "H 1.117 -1.963 -1.014", "H -2.142 -3.652 1.494", "H -0.247 -2.982 2.811", "H 0.084 -4.202 0.772", "H -2.092 0.135 -2.345", "H -3.291 -1.776 -1.548", "H -1.272 -2.060 -2.816", "H -2.914 1.329 1.135", "H -3.847 -0.856 1.156", "H -2.500 -0.133 2.981", "H 2.303 1.301 -1.822", "H 1.761 -0.186 0.732", "H 3.348 2.835 1.458", "H 0.723 1.587 -1.564", "H 1.277 0.057 -1.482", "H 2.140 1.893 1.057", "H 3.233 2.369 -0.355", "H -0.291 1.790 0.116", "H -1.115 2.422 -1.039"]}, "run_times": ["search by a learned potential (OrbMol-v2) plus a model of solvation (30 atoms): 677 s on 32 vCPUs (AMD EPYC).", "convergence of saddles, with the descents to their ends, by B3LYP-D4 in C-PCM water, in PySCF, 14 runs (30 atoms): 134 to 1,313 s each on 16 vCPUs (AMD EPYC, Intel Xeon).", "relaxation of the lowest candidates by B3LYP-D4 in C-PCM water, in PySCF, 4 runs (30 atoms): 54 to 698 s each on 16 vCPUs (AMD EPYC, Intel Xeon).", "vibrations by B3LYP-D4 in C-PCM water, in PySCF, 6 runs (30 atoms): 557 to 1,204 s each on 32 vCPUs (AMD EPYC, Intel Xeon).", "search by a learned potential (OrbMol-v2) plus a model of solvation, 3 runs (15 to 16 atoms): 21 to 381 s each on 16 vCPUs (AMD EPYC).", "relaxation of the lowest candidates by B3LYP-D4 in C-PCM water, in PySCF, 5 runs (3 to 16 atoms): 17 to 224 s each on 4 vCPUs (AMD EPYC).", "vibrations by B3LYP-D4 in C-PCM water, in PySCF, 2 runs (15 to 16 atoms): 125 to 168 s each on 16 vCPUs (AMD EPYC, Intel Xeon).", "vibrations by B3LYP-D4 in C-PCM water, in PySCF, 3 runs (3 to 15 atoms): 7 to 336 s each on 4 vCPUs (AMD EPYC).", "search by a learned potential (OrbMol-v2) plus a model of solvation, 2 runs (3 to 4 atoms): 10 to 60 s each on 4 vCPUs (AMD EPYC).", "def2-TZVPD single points in PySCF, in four functionals in SMD water, and in ωB97M-V also in C-PCM and a vacuum, 6 runs (30 atoms): 518 to 780 s each on 8 vCPUs (AMD EPYC).", "def2-TZVPD single points in PySCF, in four functionals in SMD water, and in ωB97M-V also in C-PCM and a vacuum, 5 runs (3 to 16 atoms): 18 to 190 s each on 4 vCPUs (AMD EPYC)."]}